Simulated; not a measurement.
{"formula": "BaCu2MnBr8", "space_group": "C2/m", "property": "magnetic ground state among collinear orders", "method": {"name": "r²SCAN+U+rVV10 (U = 1.7 eV on Mn)", "program": "dft", "known_error": "On oxides and halides with a U in our tests, it told rightly whether a magnet has a net moment or is an antiferromagnet in 158 of 184, missed measured ordered moments by 0.3 μB on average, and gave an order to 10 of 11 that really have none. Its competing phases and elements may have used any of our builds. Put on one zero, their energies agreed within 0.13 meV per atom in nine of ten, but about one magnetic run in fifty ended in another state."}, "notes": ["The moments are spins alone, and a site's is that within a sphere whose radius is about 0.4 of its atom's shortest bond.", "A label such as Br1 counts that element's sites, in the structure's order.", "The polarisation is averaged over about 0.1 eV.", "r²SCAN binds monovalent Cu in halides too weakly against divalent Cu and the metal, by 0.3 to 0.5 eV for each Cu atom in our tests against measurement. So it makes the real CuCl, CuBr and CuI unstable, and halides with less Cu too stable."], "caution": "Some of these results are doubtful; see the notes after them.", "values": {"magnetic_order": "ferrimagnetic", "kind_of_order_is_decided_in_this_method": false, "net_moment_μB_per_formula_unit": 3.0, "magnetisation_T": 0.098, "site_moments_μB": {"Cu": -0.47, "Mn": 4.4, "Br1": -0.07, "Br2": -0.06, "Br3": -0.06}, "spin_polarisation_at_fermi_level_percent": 100, "whole_band_gap_of_the_insulating_spin_eV": 3.62, "list_of_orders": [{"order": "parallel spins on Mn with Cu opposed", "energy_meV_per_magnetic_atom": 0}, {"order": "spins opposed in none of the Mn–Mn pairs at 6.27 Å and all at 9.43 Å", "energy_meV_per_magnetic_atom": 1.1}, {"order": "spins opposed in half of the Mn–Mn pairs at 6.27 Å and all at 9.43 Å", "energy_meV_per_magnetic_atom": 32}, {"order": "spins opposed in half of the Mn–Mn pairs at 6.27 Å and none at 9.43 Å", "energy_meV_per_magnetic_atom": 33}, {"order": "spins opposed in all of the Mn–Mn pairs at 6.27 Å and all at 9.43 Å", "energy_meV_per_magnetic_atom": 71}]}, "structure": {"cell": {"a": 9.963, "b": 7.622, "c": 9.429, "beta": 91.65}, "sites": [["Ba", "2a", 0, 0, 0], ["Cu", "4i", 0.358, 0, 0.7264], ["Mn", "2c", 0, 0, 0.5], ["Br", "4i", 0.259, 0, 0.5], ["Br", "4i", 0.3211, 0, 0.9705], ["Br", "8j", -0.0005, 0.2368, 0.711]], "relaxed_in": "r²SCAN+U+rVV10 (U = 1.7 eV on Mn)", "starting_structure": "a calculated one from the Alexandria database"}, "ground_state": {"method": "r²SCAN+U+rVV10", "program": "dft", "energy_above_hull_meV_per_atom": 103}, "notes_on_the_results": {"notes": ["By their coarse meshes of k-points, the list's energies can be several meV off.", "The magnetic order is undecided, since the lowest states are too close to rank with confidence. One of them has opposed spins and no net moment, and the values are for another.", "This is the lowest state found from 15 collinear starts. The list's distances and energies, per Mn, are from rougher runs with fewer k-points, on the structure relaxed from parallel spins. With the full k-points, and relaxed only where that promised a gain, the best other state whose large spins aren't parallel lies 0.9 meV per Mn higher. The list leaves out further states, from +71 up.", "The electrons with a U may settle in several states, and this is the lowest that a search found in this cell.", "It is a half-metal, with its gap in the minority spin.", "The crystal comes out as a metal with its U, which suits insulators: a U favours moments, and an order of charges or orbitals that would open a gap can be missed."]}}